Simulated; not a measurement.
{"formula": "C11H15CrN2O10", "space_group": "C2/c", "property": "magnetic ground state among collinear orders", "method": {"name": "r²SCAN+rVV10", "program": "dft", "known_error": "On insulators without a U in our tests, it told rightly whether a magnet has a net moment or is an antiferromagnet in 124 of 135, missed measured ordered moments by 0.4 μB on average, and gave an order to 9 of 22 that really have none. Its competing phases and elements may have used any of our builds. Put on one zero, their energies agreed within 0.13 meV per atom in nine of ten, but about one magnetic run in fifty ended in another state."}, "notes": ["The moments are spins alone, and a site's is that within a sphere whose radius is about 0.4 of its atom's shortest bond.", "Without a U, the gap in r²SCAN+rVV10 of a compound with moments on an open d shell can be several times too narrow."], "caution": "Some of these results are doubtful; see the notes after them.", "structure": {"cell": {"a": 11.419, "b": 20.427, "c": 7.003, "beta": 120.97}, "sites": [["N", "4e", 0, 0.0451, 0.25], ["N", "4e", 0, 0.8441, 0.25], ["H", "4e", 0, 0.0951, 0.25], ["H", "8f", 0.1014, 0.3904, 0.6494], ["H", "8f", 0.0944, 0.2434, 0.7553], ["H", "8f", 0.1518, 0.1749, 0.671], ["H", "8f", 0.1964, 0.042, 0.3058], ["H", "8f", 0.2064, 0.3399, 0.6441], ["H", "8f", 0.2076, 0.0773, 0.8118], ["H", "8f", 0.2055, 0.1853, 0.9548], ["Cr", "4e", 0, 0.3498, 0.25], ["C", "4e", 0, 0.9097, 0.25], ["C", "8f", 0.0656, 0.4795, 0.2435], ["C", "8f", 0.0708, 0.2202, 0.2591], ["C", "8f", 0.1115, 0.0127, 0.2828], ["C", "8f", 0.1155, 0.054, 0.7851], ["C", "8f", 0.1193, 0.1916, 0.7846], ["O", "8f", 0.1076, 0.3484, 0.585], ["O", "8f", 0.1112, 0.4217, 0.2452], ["O", "8f", 0.117, 0.277, 0.2594], ["O", "8f", 0.1181, 0.4694, 0.7321], ["O", "8f", 0.1276, 0.1675, 0.2714]], "relaxed_in": "r²SCAN+rVV10", "starting_structure": "a measured one from the Crystallography Open Database"}, "values": {"magnetic_order": "antiferromagnetic", "kind_of_order_is_decided_in_this_method": false, "net_moment_μB_per_formula_unit": 0.0, "site_moments_μB": {"Cr": [2.4, -2.4]}, "list_of_orders": [{"order": "the ground state's order (spins opposed in all of the Cr–Cr pairs at 6.39 Å, none at 7.00 Å and all at 7.07 Å)", "energy_meV_per_magnetic_atom": -0.3}, {"order": "spins opposed in half of the Cr–Cr pairs at 6.39 Å, none at 7.00 Å and all at 7.07 Å", "energy_meV_per_magnetic_atom": -0.2}, {"order": "spins opposed in all of the Cr–Cr pairs at 6.39 Å, all at 7.00 Å and half at 7.07 Å", "energy_meV_per_magnetic_atom": -0.2}, {"order": "spins opposed in none of the Cr–Cr pairs at 6.39 Å, none at 7.00 Å and all at 7.07 Å", "energy_meV_per_magnetic_atom": -0.2}, {"order": "parallel spins", "energy_meV_per_magnetic_atom": 0}]}, "ground_state": {"method": "r²SCAN+rVV10", "program": "dft", "energy_above_hull_meV_per_atom": 149}, "notes_on_the_results": {"notes": ["By their coarse meshes of k-points, the list's energies can be several meV off.", "The lowest orders that were compared lie within 1 meV per magnetic atom of each other, so in this method the crystal would order only below about 10 K, if at all, unless other pairs of spins couple more strongly.", "Its volume ends 6% smaller than in the measured structure from which it began. The calculation leaves out thermal and zero-point expansion.", "The magnetic order is undecided, since the lowest states are too close to rank with confidence. One of them has a net moment of 3.0 μB per formula unit, and the values are for another. Spins are opposed in all of the Cr–Cr pairs at 6.39 Å and in none at 7.00 Å. The spins form alternating (010) layers, 4.1 to 6.1 Å apart. With its spins parallel, the net moment is 3.00 μB per formula unit, which counts the spin outside the spheres too.", "This is the lowest state found from ten collinear starts. The list's distances and energies, per Cr, are from rougher runs with fewer k-points, on the structure relaxed from parallel spins. With the full k-points, and relaxed only where that promised a gain, this state lies 0.3 meV per Cr below parallel spins. Relaxing this order promised next to no gain, so its structure is the one to which the parallel start relaxed. The gap depends on the order: in r²SCAN+rVV10 and on the same k-points, another state, with a net moment of 3.0 μB per formula unit, has a gap that is 0.05 eV narrower. The list leaves out further states, from −0.1 up."]}}